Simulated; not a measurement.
{"formula": "Bi3CrSe6", "space_group": "P2_1/m", "property": "orbital make-up of the electronic states", "method": {"name": "r²SCAN+rVV10, with Löwdin's projections of the states", "program": "our DFT code", "known_error": "In our tests on 61 crystals, our DFT code and VASP agreed within 0.05 eV on a centre and 1 point on a share nine times in ten, but another choice of orbitals often changes a share by 10 to 60% of itself, and typically moves a centre by 0.1 eV, or by 0.3 for an early metal's d and 0.7 for a metal's p."}, "notes": ["Our DFT code projects the states on free atoms' orbitals, made orthogonal by Löwdin's method, and our own script averages over energy, so counts and shares are approximate.", "A shell's centre is the mean energy of the middle 80% of its filled states, over all its element's atoms, and its marks are the means around their 10% and 90% points. Its count includes its share of the bonds, so a formally empty shell has one too.", "Energies are from the valence-band top, and states are counted down to −17 eV. A shell may have gaps between its marks, so its centre is a mean and needn't be a level. Weight in a distant band can pull a mark far out, and the centre too.", "The shares of the highest filled and the lowest empty state are means over any states that are degenerate with them. Those within 0.3 eV can differ, since a flatter band nearby can outweigh that state.", "The rest of the states lies in shells that aren't named, such as most elements' outer s, or in no orbital, as between the atoms. Most metals' empty p shells aren't projected on, so their neighbours' counts and shares take in part of that weight.", "These states are calculated without spin–orbit coupling, which would split Bi 6p and Se 4p, and could mix or swap the make-up of the band edges.", "The remaining notes are on the crystal's structure and ground state.", "The ground state's band edges weren't searched for again with spin–orbit coupling, so its gap with that may be too wide. The ground state's two gaps alone don't show whether spin–orbit coupling has inverted the bands.", "Without spin–orbit coupling, the gap in r²SCAN+rVV10 of a compound of Pb, Bi or Po can be far wider than the real one, as it is in PbTe and Bi₂Te₃.", "With spin–orbit coupling a gap in r²SCAN+rVV10 is usually too narrow, unless the bands are inverted, so it needn't be nearer the real one than the gap without.", "r²SCAN+rVV10 can choose the wrong magnetic order, or give one to a crystal that really has none."], "caution": "The crystal's structure or ground state is in some doubt; see the notes after the results.", "values": {"filled_shells": {"Bi 6s": {"electrons_per_atom": 1.9, "centre_eV": -10.81, "lower_mark_eV": -14.2, "upper_mark_eV": -4.6}, "Bi 6p": {"electrons_per_atom": 2.3, "centre_eV": null, "lower_mark_eV": null, "upper_mark_eV": -2.0}, "Cr 3d": {"electrons_per_atom": 4.7, "centre_eV": -2.33, "lower_mark_eV": -4.7, "upper_mark_eV": -1.2}, "Se 4p": {"electrons_per_atom": 4.6, "centre_eV": -2.79, "lower_mark_eV": -5.3, "upper_mark_eV": -1.1}}, "shares_within_0.3_eV_of_the_valence_band_top_percent": {"Se 4p": 73, "Cr 3d": 12, "Bi 6s": 8, "Bi 6p": 4, "the rest": 3}, "shares_within_0.3_eV_of_the_conduction_band_bottom_percent": {"Bi 6p": 40, "Se 4p": 24, "Cr 3d": 23, "Bi 6s": 1, "the rest": 11}, "shares_of_the_highest_filled_state_percent": {"Se 4p": 79, "Bi 6s": 9, "Cr 3d": 7, "Bi 6p": 2, "the rest": 3}, "shares_of_the_lowest_empty_state_percent": {"Bi 6p": 58, "Se 4p": 16, "Cr 3d": 12, "the rest": 14}}, "structure": {"cell": {"a": 10.077, "b": 3.984, "c": 14.087, "beta": 104.81}, "sites": [["Bi", "2e", 0.1132, 0.25, 0.1313], ["Bi", "2e", 0.3436, 0.25, 0.8986], ["Bi", "2e", 0.6464, 0.25, 0.4494], ["Cr", "2e", 0.0427, 0.25, 0.6171], ["Se", "2e", 0.114, 0.25, 0.4603], ["Se", "2e", 0.453, 0.25, 0.1024], ["Se", "2e", 0.5293, 0.25, 0.6384], ["Se", "2e", 0.7985, 0.25, 0.3046], ["Se", "2e", 0.8422, 0.25, 0.0332], ["Se", "2e", 0.8951, 0.25, 0.7379]], "relaxed_in": "r²SCAN+rVV10", "starting_structure": "a calculated one from the Alexandria database"}, "ground_state": {"method": "r²SCAN+rVV10", "program": "our DFT code", "energy_above_hull_meV_per_atom": 51, "magnetic_order": "antiferromagnetic", "kind_of_order_is_decided_in_this_method": false}, "notes_on_the_results": {"notes": ["Part of Bi 6p lies far down, among the s bands, which pull its lower mark down to −11.3 eV, and can pull its centre too, which comes out at −4.28 eV, so neither is given as a value.", "The remaining notes are on the crystal's structure and ground state.", "The magnetic order is undecided, since the lowest states are too close to rank with confidence.", "The gap depends on the order: in r²SCAN+rVV10 and on the same k-points, another state, with a net moment of 3.0 μB per formula unit, has a gap that is 0.09 eV narrower."]}, "run_times": {"this_property": ["Our DFT code, r²SCAN+rVV10 single point with density of states (40 atoms, 72 k-points, 252-point k-mesh for the density of states, spin-polarised): 17 min on 16 vCPUs (AMD EPYC)."]}}